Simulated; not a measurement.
{"formula": "K2Ti(BO3)2", "space_group": "R-3m", "property": "effective masses", "method": {"name": "r²SCAN without spin–orbit coupling or phonons, as the bare bands' conductivity masses, averaged over each edge's carriers at 300 K", "program": "The DFT code and BoltzTraP2 26.3.1", "known_error": "In our tests against HSE06 with spin–orbit coupling, r²SCAN's mean masses were 8% off for the electrons of 12 semiconductors and 13% off for the holes of nine, which were mostly too light."}, "notes": ["A carrier's mass is the harmonic mean over directions.", "The distance to the next band is the least at one k-point, among the states within 0.1 eV of the edge.", "The remaining notes are on the crystal's structure and ground state.", "The gap in r²SCAN is typically 20 to 30% too narrow, by our tests."], "structure": {"cell": {"a": 5.136, "c": 17.066}, "sites": [["K", "6c", 0, 0, 0.2096], ["Ti", "3a", 0, 0, 0], ["B", "6c", 0, 0, 0.399], ["O", "18h", 0.1547, 0.8453, 0.5992]], "relaxed_in": "r²SCAN", "starting_structure": "a calculated one, made by putting other elements into a structure from the Materials Project or the Crystallography Open Database and relaxing it with the learned potential PET-OMat"}, "values": {"electron_mass_mₑ": 1.7, "electron_masses_by_direction_mₑ": {"in the ab plane": 1.4, "along c": 3.9}, "electron_density_of_states_mass_mₑ": 1.8, "effective_density_of_conduction_states_at_300_K_per_cm3": 6e+19, "conduction_bottom_at": "Γ", "distance_to_the_next_conduction_band_eV": 0.45, "hole_mass_mₑ": 1.7, "hole_masses_by_direction_mₑ": {"in the ab plane": 1.1, "along c": 45}, "hole_density_of_states_mass_mₑ": 2.8, "effective_density_of_valence_states_at_300_K_per_cm3": 1.2e+20, "valence_top_at": "Γ", "distance_to_the_next_valence_band_eV": 0.41}, "ground_state": {"method": "r²SCAN", "program": "dft", "energy_above_hull_meV_per_atom": 3, "magnetic_order": "none"}, "run_times": {"this_property": ["r²SCAN single point with band energies, 3 runs (11 atoms, 108 k-points): from 6 s (bands at 67 k-points) to 19 s (bands at 85 k-points) on 4 vCPUs (AMD EPYC), summing to 34 s.", "r²SCAN single point with band energies, 2 runs (11 atoms, 108 k-points, bands at 320 k-points): 4 to 14 s each on 16 vCPUs.", "BoltzTraP2, band interpolation and Boltzmann transport (11 atoms, 3 bands, 183 irreducible k-points): 5 s on 4 vCPUs (AMD EPYC).", "Together these used 7.4 vCPU-minutes."]}}